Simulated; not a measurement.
{"formula": "Ir2FeGa", "space_group": "Fm-3m", "property": "optical response and colour of a metal", "method": {"name": "r²SCAN", "program": "dft", "known_error": "In our tests on 21 metals, its reflectance near 633 nm missed the measured one by 4 percentage points in the median, but by 19 to 28 in copper, TiN and AuAl₂, and in an earlier test by 38 in VN."}, "notes": ["The spectrum is that of independent particles, without local fields or spin–orbit coupling. The free electrons' damping isn't calculated, but taken as 0.1 eV. The transitions between bands are smeared by 0.1 eV, and their lifetimes, which would smooth peaks and dips, are left out.", "A reflectance is a flat surface's at normal incidence, and the colour is that of its mirror reflection in daylight. They and ε are means over polarisations. The film is free-standing and has that mean ε, and the sunlight is AM1.5G. The sphere is far smaller than the wavelength, and a value for a range is a mean over photon energy.", "These are the figures of the magnetic order that is given, and can change much with that order. The plasma energy and colour can be far off if the moments are false.", "The lowest plasmon is taken as the first energy at which ε₁ rises through zero with an ε₂ under 2, or under 5 if that zero is sharp. The strongest peak of energy loss can lie far higher. Over 8 eV ε₁ often grazes zero, so the plasmon can be many eV wide, and another zero could have counted. Its energy hasn't been tested against measurement.", "The remaining notes are on the crystal's structure and ground state.", "r²SCAN can give a metal moments that are too large, or that the real one lacks, and can choose the wrong order."], "structure": {"cell": {"a": 6.027}, "sites": [["Ir", "8c", 0.25, 0.25, 0.25], ["Fe", "4a", 0, 0, 0], ["Ga", "4b", 0.5, 0.5, 0.5]], "relaxed_in": "r²SCAN", "starting_structure": "a calculated one from the Open Quantum Materials Database"}, "values": {"unscreened_plasma_energy_of_free_electrons_eV": 4.42, "lowest_plasmon_eV": 21.04, "interband_onset_eV": null, "reflectance_percent": {"450 nm": 55, "550 nm": 55, "633 nm": 52, "650 nm": 52}, "permittivity_at_633_nm": {"ε1": 16, "ε2": 24}, "interband_ε2": {"0.5 eV": 8.1, "0.75 eV": 13, "1 eV": 17, "1.25 eV": 17, "1.5 eV": 17, "2 eV": 24, "3 eV": 22, "5 eV": 8.7}, "colour_CIELAB": {"L*": 78, "a*": -2, "b*": -1, "C*": 2}, "sunlight_absorbed_by_an_opaque_piece_percent": 48, "daylight_through_a_10_nm_film_percent": 16, "absorption_of_a_small_sphere_in_water_um2_per_um3": {"400 to 700 nm": 8.7, "700 to 1350 nm": 4.1}, "mean_interband_ε2_from_800_to_2500_nm": 15}, "ground_state": {"method": "r²SCAN", "program": "dft", "energy_above_hull_meV_per_atom": 0, "magnetic_order": "ferromagnetic"}, "notes_on_the_results": {"notes": ["The mean ε₁ first rises through zero at 0.76 eV, but with an ε₂ of 18 that is too damped to count as a plasmon. The lowest zero that is sharp, or has little loss, is the plasmon at 21.04 eV.", "Up to 8 eV, the mean ε₂ of the transitions between bands has a local peak of 29 at 2.3 eV. It is already over 1 at 0.3 eV, the lowest energy that is looked at, so no onset is given. A clear window, in which it stays under 1 just above the plasmon, is looked for only where the plasmon lies under 5 eV.", "The absorption of a small sphere of it in water has no strong, clear peak between 0.5 and 5 eV, but rises to 61 μm² per μm³ by 5 eV. The sphere's plasmon needs ε₁ near −3.5 and a small ε₂."]}, "run_times": {"this_property": ["r²SCAN single point with independent-particle optics (4 atoms, 16×16×16 k-mesh, 33 empty bands, k·p interpolation between the k-points, spin-polarised): 4.9 min on 4 vCPUs (AMD EPYC)."]}}